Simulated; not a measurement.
{"formula": "RbPbTbCl6", "space_group": "P-31c", "property": "band gap", "method": {"name": "HSE06, without phonons or spin–orbit coupling", "program": "our DFT code", "known_error": "In our tests on ten halides of Tl or Pb, HSE06 without spin–orbit coupling missed the measured gap by 0.3 eV on average, either way."}, "notes": ["Spin–orbit coupling, which is left out, may narrow this gap.", "In our tests on 186 insulators with lead, it took 0.3 eV off the gap in the median, and up to 1.4.", "HSE06's band edges were sought on its k-mesh, at points where the ground state's bands lie at or near their edges, and where its own levels pointed to a narrower gap. So a place that symmetry doesn't fix is usually taken from those bands, and is only rough.", "Real 4f levels can lie within the gap, and absorb light below it.", "The gap with spin–orbit coupling isn't calculated, since our PAW files with 4f electrons in the core are only scalar-relativistic.", "Coordinates of k are in the reciprocal axes of the conventional cell.", "The remaining notes are on the crystal's structure and ground state.", "Tb is calculated as trivalent, with its 4f electrons held in the core, so their moment and levels are left out. Its PAW file is pslibrary's, regenerated with an added f projector that was set by agreement with VASP."], "structure": {"cell": {"a": 7.31, "c": 13.112}, "sites": [["Rb", "2b", 0, 0, 0], ["Pb", "2c", "1/3", "2/3", 0.25], ["Tb", "2d", "2/3", "1/3", 0.25], ["Cl", "12i", 0.0239, 0.3845, 0.6333]], "relaxed_in": "r²SCAN+rVV10", "starting_structure": "a calculated one from the Alexandria database"}, "values": {"band_gap_eV": 5.61, "gap_type": "indirect", "valence_top_at": "near k = (0.28, 0.22, 0)", "conduction_bottom_at": "Γ", "least_direct_gap_eV": 5.75, "least_direct_gap_at": "near k = (0.35, 0.28, 0.29)", "band_gap_with_spin_orbit_eV": null}, "ground_state": {"method": "r²SCAN+rVV10", "program": "our DFT code", "energy_above_hull_meV_per_atom": 56, "band_gap_eV": 5.0, "magnetic_order_without_4f_moments": "none"}, "run_times": {"this_property": ["Our DFT code, HSE06 single point with band energies (18 atoms, 12 k-points, bands at 6 k-points): 4.7 min on 16 vCPUs (Intel Xeon)."]}}